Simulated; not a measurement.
{"material": "amorphous SiO₂/largely crystalline HfO₂ with an oxide layer of 50% Ba and 50% Sr", "family": "dipole layers between amorphous silica and largely crystalline hafnia", "design": {"dopant": "Ba", "codopant": "Sr", "share": 50}, "added_cations_1e14_per_cm2": {"Ba": 3.63, "Sr": 3.63}, "method": "Learned potentials made this structure. NEP89 quenched the two films, and PET-MAD relaxed them, and then, with every mass set to 25 u, melted the middle of the stack at 5000 K, held it at 3200 K for 4.5 ps, cooled it to 1400 K in 9 ps and then to 100 K, and relaxed it. r²SCAN at 500 eV (PAW, Γ point, dipole correction) then relaxed it for up to 12 steps, towards 0.12 eV/Å. Atoms tagged 0 stayed where the potentials put them, and those tagged 2 moved as one body. The undoped stacks' and crystalline oxides' values were calculated beforehand in the DFT code, with the same PAW files. A threshold shift is the vacuum step of a blank, which is the same stack with a layer of HfO₂, less this stack's.", "check_against_measurements": "This method missed its check: for six elements, differences between mean shifts were 0.32 V off, where 0.25 was allowed and predicting no change gives 0.44. That supports a large change's direction, and not its size. The other quantities are unchecked. No measured shift was compared for Ba. Measured with Sr alone, in other stacks: the most negative of five caps of unknown dose (Kirsch et al., Applied Physics Letters, 2008), whose shifts were 0.25 to 0.6 V in size (Sivasubramani et al., VLSI Symposium 2007).", "limits": "There is no silicon channel, gate metal or fixed charge, and the layer was put at the interface by hand. The potentials have no explicit long-range electrostatics. PET-MAD's energies favour large dipoles more than r²SCAN's do, so it probably exaggerates differences between layers. The slab's free faces can set its gap. The melt's height is fixed by an assumed volume for each oxide, which the added thickness mostly repeats.", "note": "This is one small glass. Its step scatters from glass to glass by 0.6 to 1.2 V, depending on the layer, so only the mean of many is a prediction. A state's shares are as the DFT code divides it among the atoms, and another division would give other shares.", "zero_of_the_shifts": "The blank only adds HfO₂ to HfO₂, which should shift nothing, yet its vacuum step lies 0.26 ± 0.05 V from that of the stack with no layer, for an unknown cause. So the zero of these shifts is unsure by about that much, and those from the blank were mostly more negative than the measured ones.", "threshold_shift_of_all_cells_V": {"mean": -1.174, "standard_error": 0.09, "cells": 127, "mean_from_the_stack_with_no_layer": -0.912}, "r2SCAN": {"vacuum_step_hafnia_less_silica_eV": 0.347, "slab_gap_eV": 3.802, "highest_filled_state_shares": {"O": 0.95, "Si": 0.01, "Hf": 0.02, "Ba": 0.02, "Sr": 0.01}, "lowest_empty_state_shares": {"O": 0.69, "Si": 0.27, "Hf": 0.01, "Ba": 0.02, "Sr": 0.02}, "threshold_shift_V": -1.775, "largest_force_left_eV_per_angstrom": 0.12, "dopants": {"Ba": {"effective_coordination_number": 6.05, "oxygen_bond_angstrom": 2.735, "share_of_its_oxygens_on_Si": 0.4, "share_of_its_oxygens_on_Hf": 0.65}, "Sr": {"effective_coordination_number": 5.58, "oxygen_bond_angstrom": 2.521, "share_of_its_oxygens_on_Si": 0.55, "share_of_its_oxygens_on_Hf": 0.45}}, "Si_O_Si_bridges": 43, "oxygens_on_one_Si": 10, "O_O_bonds": 0}, "structure_from_the_learned_potentials": {"cell_angstrom": [10.5, 10.5, 29.0], "elements": "O Si Si Si O O O Si O O O Si Si O Si O Si Si Si O Si O O Si O O O Si Si O O O O O Si O O Si O O Si O O O O Si O O Si O O O O Si O Si O O O Si Si O O Si O O O O O O O O O O O O O O O Hf O O O Hf O O O Hf O O Hf O Hf O O O O Hf O O O Hf O O Hf O O Hf Hf Hf O O O Hf O Hf O O O O O Hf Hf Hf Hf O O O Hf Hf O O Hf O O O Hf Hf Hf O Hf O O O Ba O Sr O O Ba Ba O Sr O Sr Sr O Ba O O", "tags": "0011110000011011100100011010011000111010011111001101010011111000110111101221211111121212122121112112222112212112212122121212211112221222112122211111111111111111", "positions_angstrom": [[3.377, 3.662, 5.683], [4.443, 4.417, 6.666], [7.155, 6.575, 8.893], [3.935, 1.787, 11.594], [6.542, 5.223, 13.06], [10.192, 8.847, 14.908], [4.053, 10.207, 8.131], [3.452, 9.07, 7.128], [10.32, 10.194, 5.496], [0.429, 7.787, 6.779], [9.6, 4.135, 6.994], [5.372, 6.183, 13.872], [4.051, 9.955, 9.736], [0.727, 4.237, 5.039], [2.871, 5.892, 11.939], [4.491, 0.826, 10.419], [1.529, 8.509, 10.882], [1.226, 7.245, 8.128], [0.24, 4.218, 8.113], [1.544, 5.172, 12.377], [5.361, 7.169, 6.611], [0.87, 9.965, 7.951], [9.397, 2.346, 5.005], [6.724, 9.147, 9.967], [0.958, 1.376, 9.535], [4.699, 8.564, 6.224], [8.009, 2.164, 10.406], [9.644, 3.925, 5.407], [10.428, 0.563, 8.626], [4.52, 1.374, 12.998], [9.313, 0.034, 9.593], [4.219, 6.012, 6.544], [7.773, 5.666, 7.638], [6.551, 6.678, 5.619], [1.322, 2.385, 10.705], [4.434, 3.21, 10.908], [9.867, 3.906, 9.444], [0.819, 9.331, 6.451], [7.354, 0.346, 14.161], [2.749, 7.837, 7.966], [1.814, 3.294, 5.885], [7.755, 7.958, 9.569], [2.316, 1.743, 11.781], [1.88, 10.399, 14.625], [8.434, 4.235, 11.781], [1.226, 9.118, 15.446], [6.019, 4.172, 6.274], [0.948, 5.666, 8.224], [7.877, 0.606, 9.991], [6.852, 10.455, 8.902], [9.992, 1.498, 7.373], [3.99, 5.763, 13.14], [1.41, 1.772, 5.475], [3.616, 4.108, 9.778], [2.364, 9.515, 6.0], [7.235, 5.285, 6.129], [2.617, 9.591, 10.338], [2.07, 3.591, 9.947], [0.814, 7.754, 9.622], [9.185, 3.29, 10.745], [7.602, 5.679, 11.824], [4.112, 3.984, 8.191], [5.928, 7.349, 8.139], [10.37, 1.303, 5.791], [6.961, 5.686, 10.265], [10.42, 2.593, 11.537], [1.483, 3.366, 7.483], [7.362, 10.112, 11.196], [5.16, 8.84, 10.228], [8.46, 6.865, 12.35], [3.586, 5.575, 10.456], [8.346, 4.826, 5.012], [8.819, 5.724, 16.067], [3.383, 5.383, 22.177], [10.382, 0.132, 22.174], [8.585, 1.543, 20.316], [6.882, 7.91, 21.987], [8.547, 0.077, 16.628], [3.728, 6.568, 18.101], [3.398, 7.563, 19.807], [5.336, 1.484, 20.235], [7.143, 9.628, 19.008], [10.015, 9.578, 19.287], [10.383, 3.909, 23.563], [1.658, 6.558, 20.379], [8.631, 2.615, 23.934], [8.65, 4.061, 19.451], [1.633, 1.246, 22.457], [2.062, 7.777, 15.023], [5.132, 7.868, 23.942], [3.383, 3.908, 23.56], [1.91, 8.946, 19.679], [5.134, 1.245, 22.457], [1.089, 4.044, 18.958], [4.794, 9.006, 19.415], [3.32, 0.878, 18.239], [3.381, 2.656, 21.973], [8.694, 0.366, 18.554], [5.158, 6.678, 20.433], [1.636, 5.055, 23.994], [3.383, 0.13, 22.171], [8.633, 6.501, 22.474], [1.632, 2.615, 23.928], [6.961, 1.664, 18.179], [5.268, 0.256, 18.555], [8.633, 10.312, 23.991], [10.384, 5.385, 22.181], [6.68, 7.885, 19.845], [10.382, 9.165, 23.569], [7.448, 4.365, 15.365], [10.22, 6.722, 18.198], [5.133, 2.614, 23.929], [10.375, 2.66, 21.976], [8.508, 5.659, 18.153], [5.133, 5.054, 23.992], [0.062, 7.759, 19.848], [10.374, 7.912, 21.988], [8.63, 7.869, 23.949], [5.491, 0.209, 16.522], [6.881, 2.658, 21.974], [6.837, 6.791, 18.135], [8.632, 1.248, 22.459], [5.14, 5.188, 17.582], [5.135, 6.497, 22.47], [6.884, 3.907, 23.562], [7.079, 4.285, 17.28], [5.623, 7.742, 13.797], [1.292, 9.529, 17.011], [7.132, 1.284, 15.831], [3.383, 9.163, 23.566], [6.885, 5.383, 22.179], [1.634, 10.31, 23.988], [10.411, 2.832, 19.803], [5.132, 10.31, 23.989], [1.63, 7.869, 23.941], [8.635, 5.056, 23.995], [6.885, 2.883, 19.812], [1.463, 0.113, 18.679], [6.883, 9.163, 23.568], [1.465, 1.462, 20.332], [1.633, 6.498, 22.471], [6.884, 0.13, 22.174], [3.38, 7.908, 21.986], [8.566, 6.942, 20.22], [1.64, 5.669, 16.843], [10.423, 1.509, 18.248], [3.271, 3.125, 19.564], [8.514, 2.771, 14.952], [3.711, 3.992, 17.085], [7.657, 8.388, 15.439], [3.554, 1.852, 15.612], [5.968, 2.856, 15.125], [0.16, 7.007, 13.292], [5.637, 5.668, 15.412], [3.67, 9.111, 13.495], [6.703, 2.261, 12.852], [2.54, 7.519, 11.778], [10.045, 0.5, 13.531], [0.511, 9.101, 11.925], [5.484, 4.199, 19.322]]}, "structure_after_r2SCAN": {"cell_angstrom": [10.5, 10.5, 29.0], "elements": "O Si Si Si O O O Si O O O Si Si O Si O Si Si Si O Si O O Si O O O Si Si O O O O O Si O O Si O O Si O O O O Si O O Si O O O O Si O Si O O O Si Si O O Si O O O O O O O O O O O O O O O Hf O O O Hf O O O Hf O O Hf O Hf O O O O Hf O O O Hf O O Hf O O Hf Hf Hf O O O Hf O Hf O O O O O Hf Hf Hf Hf O O O Hf Hf O O Hf O O O Hf Hf Hf O Hf O O O Ba O Sr O O Ba Ba O Sr O Sr Sr O Ba O O", "tags": "0011110000011011100100011010011000111010011111001101010011111000110111101221211111121212122121112112222112212112212122121212211112221222112122211111111111111111", "positions_angstrom": [[3.377, 3.662, 5.683], [4.443, 4.417, 6.666], [7.173, 6.598, 8.871], [3.985, 1.82, 11.556], [6.68, 5.395, 12.984], [10.426, 8.999, 14.902], [4.053, 10.207, 8.131], [3.452, 9.07, 7.128], [10.32, 10.194, 5.496], [0.429, 7.787, 6.779], [9.6, 4.135, 6.994], [5.542, 6.404, 13.764], [4.054, 9.964, 9.731], [0.727, 4.237, 5.039], [2.956, 5.975, 11.941], [4.51, 0.844, 10.384], [1.511, 8.55, 10.872], [1.226, 7.245, 8.128], [0.24, 4.218, 8.113], [1.69, 5.192, 12.443], [5.361, 7.169, 6.611], [0.87, 9.965, 7.951], [9.397, 2.346, 5.005], [6.73, 9.157, 9.954], [0.947, 1.407, 9.522], [4.699, 8.564, 6.224], [8.077, 2.144, 10.407], [9.644, 3.925, 5.407], [10.428, 0.563, 8.626], [4.617, 1.425, 12.938], [9.33, -0.002, 9.583], [4.219, 6.012, 6.544], [7.773, 5.666, 7.638], [6.551, 6.678, 5.619], [1.361, 2.399, 10.692], [4.474, 3.246, 10.879], [9.873, 3.913, 9.429], [0.819, 9.331, 6.451], [7.548, 0.66, 13.998], [2.749, 7.837, 7.966], [1.814, 3.294, 5.885], [7.77, 7.987, 9.515], [2.372, 1.753, 11.745], [2.098, 10.562, 14.487], [8.46, 4.254, 11.725], [1.484, 9.282, 15.337], [6.019, 4.172, 6.274], [0.948, 5.666, 8.224], [7.911, 0.584, 10.014], [6.871, 10.478, 8.907], [9.992, 1.498, 7.373], [4.144, 5.942, 13.079], [1.41, 1.772, 5.475], [3.632, 4.148, 9.776], [2.364, 9.515, 6.0], [7.235, 5.285, 6.129], [2.616, 9.619, 10.311], [2.09, 3.62, 9.94], [0.812, 7.772, 9.611], [9.231, 3.289, 10.738], [7.73, 5.751, 11.735], [4.112, 3.984, 8.191], [5.928, 7.349, 8.139], [10.37, 1.303, 5.791], [6.995, 5.712, 10.229], [10.478, 2.643, 11.538], [1.483, 3.366, 7.483], [7.375, 10.084, 11.192], [5.164, 8.847, 10.214], [8.683, 6.898, 12.152], [3.621, 5.619, 10.435], [8.346, 4.826, 5.012], [9.062, 6.062, 15.788], [3.719, 5.656, 21.948], [10.718, 0.405, 21.945], [8.922, 1.807, 20.073], [7.218, 8.183, 21.758], [8.906, 0.428, 16.362], [4.03, 6.846, 17.892], [3.717, 7.842, 19.606], [5.678, 1.752, 20.014], [7.479, 9.885, 18.721], [10.328, 9.832, 19.036], [10.719, 4.182, 23.334], [1.986, 6.818, 20.139], [8.967, 2.888, 23.705], [8.991, 4.328, 19.213], [1.968, 1.518, 22.228], [2.311, 7.947, 14.876], [5.467, 8.14, 23.713], [3.719, 4.18, 23.33], [2.22, 9.228, 19.54], [5.47, 1.518, 22.228], [1.442, 4.298, 18.754], [5.131, 9.275, 19.219], [3.646, 1.127, 18.046], [3.717, 2.929, 21.744], [9.036, 0.644, 18.315], [5.489, 6.953, 20.195], [1.972, 5.328, 23.764], [3.718, 0.402, 21.942], [8.968, 6.774, 22.245], [1.968, 2.888, 23.698], [7.283, 1.943, 17.949], [5.595, 0.515, 18.372], [8.969, 10.585, 23.762], [10.719, 5.658, 21.952], [7.0, 8.172, 19.626], [10.717, 9.438, 23.34], [7.715, 4.674, 15.171], [10.546, 6.975, 17.965], [5.468, 2.887, 23.7], [10.711, 2.933, 21.746], [8.822, 5.954, 17.95], [5.469, 5.327, 23.763], [0.392, 8.021, 19.622], [10.709, 8.185, 21.759], [8.966, 8.142, 23.72], [5.808, 0.442, 16.34], [7.217, 2.931, 21.745], [7.152, 7.096, 17.901], [8.968, 1.521, 22.23], [5.441, 5.464, 17.437], [5.47, 6.77, 22.241], [7.22, 4.18, 23.333], [7.4, 4.574, 17.087], [5.821, 7.948, 13.586], [1.668, 9.713, 16.883], [7.393, 1.61, 15.69], [3.718, 9.436, 23.337], [7.22, 5.656, 21.95], [1.97, 10.583, 23.758], [10.744, 3.103, 19.584], [5.467, 10.583, 23.759], [1.966, 8.142, 23.712], [8.97, 5.329, 23.766], [7.234, 3.156, 19.602], [1.792, 0.369, 18.507], [7.218, 9.436, 23.339], [1.796, 1.736, 20.113], [1.968, 6.771, 22.242], [7.219, 0.403, 21.945], [3.716, 8.181, 21.756], [8.884, 7.194, 19.968], [1.973, 5.858, 16.67], [10.767, 1.776, 18.018], [3.617, 3.37, 19.375], [8.782, 3.079, 14.824], [4.049, 4.231, 16.95], [7.775, 8.688, 15.418], [3.797, 2.045, 15.504], [6.197, 3.137, 14.967], [0.24, 7.092, 13.382], [5.86, 5.959, 15.304], [3.809, 9.256, 13.333], [6.726, 2.495, 12.739], [2.543, 7.566, 11.735], [10.198, 0.725, 13.65], [0.52, 9.177, 11.908], [5.825, 4.47, 19.161]]}, "run_times": ["melt and quench of 2 cells with the learned potential PET-MAD, 64 runs (160 atoms): 2,020 to 5,320 s each on 4 vCPUs (AMD EPYC, Intel Xeon).", "r²SCAN relaxation, 127 runs (160 atoms): 115 to 1,219 s each on 16 vCPUs (AMD EPYC, Intel Xeon).", "HSE06 single point, 4 runs (160 atoms): 393 to 486 s each on 16 vCPUs (AMD EPYC)."]}